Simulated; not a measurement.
{"formula": "SbF3", "space_group": "Ama2", "property": "relaxed structure and ground state", "method": {"name": "r²SCAN-L", "program": "VASP 6.6.1", "in_general": "The crystal is relaxed with density functional theory in VASP, a plane-wave PAW code, using r²SCAN-L, a meta-GGA functional that takes the density's Laplacian in place of the orbitals' kinetic energy, with spin. DFT starts from a learned potential's guess (PET-MAD or PET-OMat) where that lies near the starting structure, and from the starting structure too where the guess goes far. A few collinear magnetic orders are tried wherever a moment survives, and the relaxation keeps the starting symmetry unless such an order lowers it. All this is at 0 K, for perfectly ordered crystals, without zero-point energy, spin–orbit coupling, a Hubbard U or long-range dispersion forces. VASP gives the energies, forces and stresses, and our own optimiser moves the atoms and the cell, with the stress corrected for the finite cutoff. With moments it converges badly in VASP at these settings. In our tests on 16 small magnets a tenth of its runs failed, and only four crystals had a result after four or more hours on 16 CPUs. Four elements that it doesn't take here converged in it to energies that seem too low by over 0.1 eV per atom, and a compound could do the same.", "caveats": ["In our tests this functional took one or more elements, which it isn't run on, to energies that seem too low by over 0.1 eV per atom. A compound could do the same."]}, "structure": {"cell": {"a": 7.258, "b": 7.471, "c": 4.901}, "sites": [["Sb", "4b", 0.25, 0.2109, 0], ["F", "4b", 0.25, 0.4573, 0.1425], ["F", "8c", 0.0698, 0.2947, 0.7275]], "relaxed_in": "r²SCAN-L", "starting_structure": "a measured one from the Crystallography Open Database", "before_relaxation": {"space_group": "Ama2", "cell": {"a": 7.26, "b": 7.46, "c": 4.95}, "sites": [["Sb", "4b", 0.25, 0.2138, 0], ["F", "4b", 0.25, 0.4474, 0.153], ["F", "8c", 0.0685, 0.294, 0.7398]]}}, "values": {"volume_Å3_per_atom": 16.61, "density_g_per_cm3": 4.47, "formation_energy_eV_per_atom": -2.358, "band_gap_eV": 4.81, "least_direct_gap_eV": 5.24, "magnetic_order": "none"}, "measured": ["Measured at an unlisted temperature: a = 7.260 Å, b = 7.460 Å and c = 4.950 Å (Journal of the Chemical Society A: Inorganic, Physical, Theoretical, page 2751, 1970; COD 1527327). The relaxed volume is 0.9% smaller. In the measured cell, the relaxed fractional coordinates put every atom within 0.08 Å of its measured place."], "notes_on_the_results": {"notes": ["Relaxed SbF₃: space group Ama2, 8 atoms in the primitive cell, 16.61 Å³ per atom, 4.47 g/cm³", "Neighbours: Sb has 6 F (3 at 1.97 and 3 at 2.58 Å) [SbF₃ trigonal pyramid]. F1 has 2 Sb at 1.97 and 2.58 Å (158° apart). F2 has 2 Sb at 1.97 and 2.58 Å (152° apart).", "The strongest bonds, judged by their lengths, form separate SbF₃ groups, and the shortest contact between those is Sb–F at 2.58 Å.", "Formation energy: −2.358 eV per atom, from rhombohedral Sb (space group R-3m) and F₂ molecules.", "Magnetism: no moments survive from a start with parallel spins.", "Band gap (r²SCAN-L): 4.81 eV, indirect, from the zone-boundary point k = (0, 1, 0) to Γ. The least direct gap is 5.24 eV, at Γ. Here k is in the reciprocal axes of the conventional cell."]}, "run_times": {"this_calculation": ["VASP, r²SCAN-L single point (8 atoms, 48 k-points, spin-polarised, light settings): 2.3 min on 4 vCPUs (AMD EPYC).", "The learned potential PET-OMat, finite-difference Hessian to precondition DFT's relaxation, 2 runs (8 atoms): 10 to 12 s each on 4 vCPUs (AMD EPYC).", "VASP, r²SCAN-L relaxation (8 atoms, 48 k-points, 6 steps): 7.7 min on 4 vCPUs (AMD EPYC).", "VASP, r²SCAN-L relaxation (8 atoms, 144 k-points, 3 steps): 3.1 min on 16 vCPUs (AMD EPYC).", "VASP, r²SCAN-L single point with band energies (8 atoms, 60 k-points, bands at 96 k-points): 3.4 min on 4 vCPUs (Intel Xeon).", "Together these used 1.7 vCPU-hours."]}}